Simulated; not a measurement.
{"formula": "Sc2CuAl", "space_group": "Amm2", "property": "Bader charges", "method": {"name": "r²SCAN, with Bader's analysis of the density", "program": "our DFT code", "known_error": "In our tests on over 100 crystals, our DFT code's and VASP's mean charges of an element differed by 0.01 e in the median, and by about 0.3 e at most, in perchlorates, where our DFT code's match a calculation with all the electrons."}, "notes": ["Sites are numbered by element in the order of the structure's list, and are given only where an element's atoms differ by 0.05 e or more.", "A Bader charge is not an oxidation state: in a salt it's usually smaller, and in an alloy it also counts how the atoms share the space.", "Our own script averages the atoms' charges, and gives any maximum of the density on a bond between two like atoms of a non-metal or metalloid to those atoms.", "Electrons between the atoms, as in an electride, count as an atom's unless the density has a maximum there."], "caution": "The crystal's structure or ground state is in some doubt; see the notes after the results.", "values": {"mean_charges_e": {"Sc": 1.4, "Cu": -1.83, "Al": -0.97}, "charges_of_unlike_sites_e": {"Sc1": 1.37, "Sc2": 1.43}, "mean_basin_volumes_Å3": {"Sc": 13.0, "Cu": 25.7, "Al": 24.2}}, "structure": {"cell": {"a": 4.254, "b": 3.356, "c": 10.655}, "sites": [["Sc", "2a", 0, 0, 0], ["Sc", "2b", 0.5, 0, 0.3115], ["Cu", "2a", 0, 0, 0.725], ["Al", "2b", 0.5, 0, 0.5904]], "relaxed_in": "r²SCAN", "starting_structure": "a calculated one from the Alexandria database"}, "ground_state": {"method": "r²SCAN", "program": "our DFT code", "energy_above_hull_meV_per_atom": 74, "magnetic_order": "ferromagnetic", "kind_of_order_is_decided_in_this_method": false}, "notes_on_the_results": {"notes": ["The remaining notes are on the crystal's structure and ground state.", "Another structure of this formula, one from Alexandria in space group P4/mmm, lies 61 meV per atom below the crystal.", "The magnetic order is undecided, since the lowest states are too close to rank with confidence. DFT often gives a metal weak moments that the real one lacks, so this one's may not be real."]}, "run_times": {"this_property": ["Our DFT code, r²SCAN single point with Bader charges (4 atoms, 3,000 k-points, spin-polarised): 29 s on 16 vCPUs (AMD EPYC)."]}}